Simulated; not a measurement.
{"formula": "Y5SbSe4", "space_group": "Immm", "property": "Mössbauer parameters", "of": {"nucleus": "121Sb"}, "method": {"name": "r²SCAN+rVV10", "program": "dft", "known_error": "In our tests its isomer shifts missed 16 measured ones by 0.5 mm/s on average, and its quadrupole couplings missed 83 measured ones of various elements, three of them Sb's, by 10% in the median."}, "notes": ["The parameters are for atoms at rest. Velocities are for the γ ray of 37.13 keV. The coupling is eQVzz, for the ground level's tabulated quadrupole moment Q of −543 mb (Stone, IAEA, INDC(NDS)-0833, 2021).", "The isomer shift is against InSb, from the density at the nucleus by a straight line that is fitted to the measured shifts of 16 sites. In our tests that line put InSb itself at +0.47 mm/s, and not at zero. How well it ranks similar crystals hasn't been tested.", "Spin–orbit coupling is left out, which can move the gradients at and beside Sb. In our tests it moved some heavy elements' by next to nothing, and Bi's in Bi₂Se₃ by over half.", "Where the asymmetry is near 1, the signs and Vzz's axis say little."], "caution": "Some of these results are doubtful; see the notes after them.", "values": {"sites": {"Sb": {"isomer_shift_mm_per_s": 1.72, "quadrupole_coupling_mm_per_s": 1.03, "Vzz_1e21_V_per_m2": -2.34, "asymmetry": 0.91, "Vzz_axis": "along b (towards a neighbouring Y)"}}}, "structure": {"cell": {"a": 4.132, "b": 5.846, "c": 20.55}, "sites": [["Y", "2a", 0, 0, 0], ["Y", "4i", 0, 0, 0.1996], ["Y", "4i", 0, 0, 0.394], ["Sb", "2d", 0.5, 0, 0.5], ["Se", "4j", 0.5, 0, 0.1009], ["Se", "4j", 0.5, 0, 0.2969]], "relaxed_in": "r²SCAN+rVV10", "starting_structure": "a calculated one from the Alexandria database"}, "ground_state": {"method": "r²SCAN+rVV10", "program": "dft", "energy_above_hull_meV_per_atom": 11, "magnetic_order": "none"}, "notes_on_the_results": {"notes": ["At Sb, a coarser mesh of k-points changes the quadrupole coupling by 0.17 mm/s.", "By Löwdin's projections, Sb's valence shell holds 1.47 s and 4.00 p electrons, of which the p orbital along the axis of Vzz holds 1.34 electrons, and the two across it 1.33 each on average. These counts move charge from anions to cations, so they compare only between sites with like neighbours, and to about 0.03 electron. In our tests an imbalance of under 0.2 electron followed the gradient poorly. In a few test crystals an s electron was worth about −19 mm/s of shift, and a p electron +1."]}, "run_times": {"this_property": ["r²SCAN+rVV10 single point with electric field gradients, 2 runs (10 atoms): 19 s (768 k-points) and 28 s (1,620 k-points) on 16 vCPUs (AMD EPYC).", "r²SCAN+rVV10 single point (10 atoms, 392 k-points): 16 s on 16 vCPUs (AMD EPYC).", "Together these used 17 vCPU-minutes."]}}